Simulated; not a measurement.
{"formula": "C14H20N2S2", "space_group": "P2_1/c", "property": "Bader charges", "method": {"name": "r²SCAN+rVV10, with Bader's analysis of the density", "program": "our DFT code", "known_error": "In our tests on over 100 crystals, our DFT code's and VASP's mean charges of an element differed by 0.01 e in the median, and by about 0.3 e at most, in perchlorates, where our DFT code's match a calculation with all the electrons."}, "notes": ["Sites are numbered by element in the order of the structure's list, and are given only where an element's atoms differ by 0.05 e or more.", "A Bader charge is not an oxidation state: in a salt it's usually smaller, and in an alloy it also counts how the atoms share the space.", "Our own script averages the atoms' charges, and gives any maximum of the density on a bond between two like atoms of a non-metal or metalloid to those atoms.", "The remaining notes are on the crystal's structure and ground state.", "In a crystal of molecules, the gap in r²SCAN+rVV10 was typically 35 to 45% narrower than by G₀W₀ in our tests."], "caution": "The crystal's structure or ground state is in some doubt; see the notes after the results.", "values": {"mean_charges_e": {"C": 0.12, "H": 0.02, "N": -1.27, "S": 0.29}, "charges_of_unlike_sites_e": {"C1": 0.49, "C2": -0.28, "C3": 0.51, "C4": 0.03, "C5": 0.04, "C6": -0.01, "C7": 0.03, "H1": 0.14, "H2": 0.0, "H3": 0.02, "H4": -0.01, "H5": -0.01, "H6": -0.01, "H7": 0.02, "H8": 0.0, "H9": 0.01, "H10": 0.01}, "mean_basin_volumes_Å3": {"C": 9.1, "H": 6.7, "N": 15.0, "S": 25.5}}, "structure": {"cell": {"a": 7.577, "b": 9.734, "c": 10.171, "beta": 114.24}, "sites": [["C", "4e", 0.0077, 0.0521, 0.0523], ["C", "4e", 0.0292, 0.7509, 0.3189], ["C", "4e", 0.1237, 0.1667, 0.2586], ["C", "4e", 0.2655, 0.0743, 0.5125], ["C", "4e", 0.2662, 0.1892, 0.4104], ["C", "4e", 0.3843, 0.5037, 0.2714], ["C", "4e", 0.4059, 0.1008, 0.6679], ["H", "4e", 0.0738, 0.6555, 0.7838], ["H", "4e", 0.1187, 0.0631, 0.5067], ["H", "4e", 0.2357, 0.2124, 0.9488], ["H", "4e", 0.2388, 0.4995, 0.2694], ["H", "4e", 0.3018, 0.5231, 0.9754], ["H", "4e", 0.3804, 0.2043, 0.6981], ["H", "4e", 0.4117, 0.1978, 0.4122], ["H", "4e", 0.4067, 0.6083, 0.2423], ["H", "4e", 0.4451, 0.5992, 0.8233], ["H", "4e", 0.4887, 0.0142, 0.8821], ["N", "4e", 0.1418, 0.0542, 0.1845], ["S", "4e", 0.1527, 0.6891, 0.4898]], "relaxed_in": "r²SCAN+rVV10", "starting_structure": "a measured one from the Crystallography Open Database"}, "ground_state": {"method": "r²SCAN+rVV10", "program": "our DFT code", "energy_above_hull_meV_per_atom": 125, "magnetic_order": "none"}, "notes_on_the_results": {"notes": ["The remaining notes are on the crystal's structure and ground state.", "Its volume ends 9% smaller and its cell's a ends 6% shorter than in the measured structure from which it began. The calculation leaves out thermal and zero-point expansion."]}, "run_times": {"this_property": ["Our DFT code, r²SCAN+rVV10 single point with Bader charges (76 atoms, 60 k-points): 63 s on 16 vCPUs (Intel Xeon)."]}}